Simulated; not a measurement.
{"fragment": "NH2", "formula": "H2N", "covered_by": "CO*, 14 in the cell, or 12.5 a nm²", "face": "Mo(110)", "about": "Part of a network of reactions for the thermal atomic layer deposition of Mo on itself. The slab was cut from the crystal at rev-vdW-DF2's lattice (a = 3.149 Å), and is 6.7 Å thick, with its lowest 50% of atoms held. In rev-vdW-DF2's tests of this slab with Cl, CO and an adatom, a finer k-mesh than the energies' moved an energy of adsorption by up to 0.03 eV (1.5%), a wider cell (where the site was the same) by 0.02 eV (0.8%), and more held layers by 0.02 eV (0.9%), where the percentages are of those energies' mean size. ", "method": "Plane-wave PAW DFT in our DFT code. rev-vdW-DF2 made the structures and vibrations, from starts that learned potentials proposed, and r²SCAN+rVV10, optB88-vdW and RPBE are single points on those structures. optB88-vdW is close kin to rev-vdW-DF2, so their agreement shows little. RPBE has no dispersion, so it binds large fragments too weakly, to the slab and to each other. A star marks what is adsorbed. Energies are electronic, with no zero-point energy unless they say so. PET-MAD ran with D3 dispersion. The slab is Mo64, with its lowest 32 atoms held, in a cell of 1.12 nm² by 22.5 Å, with a dipole correction. Its k-mesh is 2×2 shifted for structures and 3×3 for energies, which are extrapolated from a Gaussian smearing of 0.2 eV. Each energy had a search for lower electronic states. rev-vdW-DF2's also tested for a magnet, and the other methods have spin only where it found one. In a bond or a structure the slab's atoms are marked (s) and the layer's (l), and z is from the slab's highest atom under the layer alone. Atoms count as bonded within 1.22 times the sum of their covalent radii plus 0.1 Å, and hollows of different stacking aren't told apart. Wavenumbers are with the slab held still, so by the reduced mass the stretch of a bond to one of its atoms is too low, by up to about half where that atom is much the lighter. The layer is held still too, so the stretch of a heavy atom's bond to one of its light atoms can be several times too low. The layer's copies are spectators, and whatever the equation names is added to them. Every structure has that same count, which stay whole on the slab but are arranged anew, and its energy is taken against the layer alone, as its own search arranged it, which needn't be the lowest way. What is added can squeeze the spectators into the rest of a small cell, which can cost more than on a wide face at this coverage. Only a metal atom that is added, bare or in a complex, may bond to spectators, and not if one of its ligands is their like. Any other bond to one counts as another species, and so as another step. Whether such a layer would form, or last at a process's temperature, isn't tested here.", "the_layer_alone_in_rev-vdW-DF2": {"copies_by_their_bonds": {"C to 1 Mo": 6, "C to 2 Mo": 4, "C to 3 Mo": 4}}, "known_errors": ["Against 9 binding energies of H, O and small molecules on Ru, Rh and Ir, derived from measurements, the mean absolute error was 0.33 eV (29% of the mean size) in rev-vdW-DF2, 0.49 (43%) in r²SCAN+rVV10, 0.33 (29%) in optB88-vdW and 0.29 (25%) in RPBE. In rev-vdW-DF2, all of them were too strong. RPBE's error is mostly that of NH₃ and two alkanes, which it binds too weakly or not at all. In rev-vdW-DF2, 7 differences between them of over 0.2 eV (0.61 on average) were 25% off, and 100% had the right sign. So rev-vdW-DF2 missed our pass mark (0.2 eV and 25%, with differences under 50% off and 85% right in sign). Trends between faces are barely tested. No measured case had a halogen, a precursor or a large ligand, or was on Mo or a compound.", "That check is of clean faces. Among spectators only two values were checked, water's binding among O on Ru and CO's barrier to burning among O on Rh (with 0.44 of a layer, against the measured 0.5), and the mean absolute error was 0.18 eV (20% of the mean size) in rev-vdW-DF2, 0.33 (37%) in r²SCAN+rVV10, 0.18 (21%) in optB88-vdW and 0.27 (30%) in RPBE. These are too few for a pass.", "A lower arrangement may exist. A fragment that is no step's reactant has seldom had such a start.", "Of 161 random states and tops on covered faces, a search twice as long from another seed found one lower by over 0.1 eV for 29 (18%), by 1.12 eV at most, and only a higher one for 25. It found one for 1 of the 2 that had none.", "In 14 random cases with no spin in the narrower cells, VASP's r²SCAN+rVV10 gave the saddles' heights over their two ends within 0.008 eV of this program's on average (1.0% of their mean size), and 0.04 eV at worst."], "search": "The learned potential PET-MAD relaxed 56 starts, and then 32 changes to the lowest. Some were set aside, as it bonded to a spectator (4 starts); two spectators came within bonding distance (1 start). Another learned potential relaxed the lowest again. DFT relaxed 6 of the proposed structures.", "reaction": "NH3(g) → NH2* + 0.5 H2(g)", "its_energy_eV": {"covered": {"rev-vdW-DF2": -0.59, "r²SCAN+rVV10": -0.94, "optB88-vdW": -0.42, "RPBE": 0.62, "range": "1.56 eV, 243% of their mean size (0.52 eV without RPBE)", "signs": "differ, but only by RPBE's"}, "clean": {"rev-vdW-DF2": -1.24, "r²SCAN+rVV10": -1.3, "optB88-vdW": -1.27, "RPBE": -0.73}}, "rise_from_the_clean_face_eV": {"rev-vdW-DF2": 0.65, "r²SCAN+rVV10": 0.36, "optB88-vdW": 0.84, "RPBE": 1.36, "range": "1.00 eV, 125% of their mean size (0.48 eV without RPBE)", "signs": "agree"}, "in_rev-vdW-DF2": {"bonded": "N to 2 Mo", "bonded_on_the_clean_face": "N to 2 Mo", "bonds_to_the_slab_Å": {"N1–Mo(s)": [2.09, 2.2]}, "own_bonds_Å": {"N1–H2": 1.03, "N1–H3": 1.03}, "bader_charge_e": -0.36, "bader_charges_e": {"N1": -1.15, "H2": 0.38, "H3": 0.41}, "work_function_eV": {"the_layer_alone": 6.69, "with_it": 6.84}, "wavenumbers_cm-1": "271 418 519 673 741 880 1574 3264 3310", "to_the_nearest_spectators_Å": ["H3–O(l) 2.11", "H2–O(l) 2.12", "N1–C(l) 2.51"], "structure_Å": "N1 0.00 0.00 1.55; H2 -0.85 -0.31 2.06; H3 0.66 0.21 2.31; Mo(s) 0.79 -0.96 -0.13; Mo(s) -0.19 1.58 0.04; O(l) 2.68 -0.14 2.83; O(l) -2.07 -1.99 2.49; C(l) -0.95 2.31 1.77"}, "run_times": ["a search for a fragment's layers with the learned potential PET-MAD (104 atoms): 2,762 s on 16 vCPUs (AMD EPYC).", "anneals by molecular dynamics, and relaxations with a learned potential, and not DFT (92 atoms): 118 s on one shared H100.", "relaxations with a learned potential, and not DFT, 2 runs (92 to 95 atoms): 1 to 3 s each on one shared H100.", "rev-vdW-DF2 relaxation of a slab in our DFT code, 11 runs (92 to 95 atoms): 68 to 308 s each on 16 vCPUs (AMD EPYC, Intel Xeon).", "rev-vdW-DF2 single point on a slab in our DFT code, with a search for lower electronic states, 3 runs (92 to 95 atoms): 21 to 438 s each on 16 vCPUs (AMD EPYC, Intel Xeon).", "a search for a fragment's poses with the learned potential PET-MAD (67 atoms): 61 s on 16 vCPUs (AMD EPYC).", "a search for a fragment's poses among spectators with the learned potential PET-MAD (95 atoms): 458 s on 16 vCPUs (Intel Xeon).", "r²SCAN+rVV10 single point on a slab in our DFT code, with a search for lower electronic states, 2 runs (92 to 95 atoms): 139 to 259 s each on 16 vCPUs (AMD EPYC, Intel Xeon).", "optB88-vdW single point on a slab in our DFT code, with a search for lower electronic states, 2 runs (92 to 95 atoms): 37 to 51 s each on 16 vCPUs (AMD EPYC).", "RPBE single point on a slab in our DFT code, with a search for lower electronic states, 2 runs (92 to 95 atoms): 37 to 41 s each on 16 vCPUs (AMD EPYC).", "rev-vdW-DF2 force constants of an adsorbate by finite differences in our DFT code (95 atoms): 344 s on 16 vCPUs (AMD EPYC)."]}